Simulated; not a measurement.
{"formula": "Sc8Ge3PS4", "space_group": "R-3m", "property": "relaxed structure and formation energy", "method": {"name": "r²SCAN", "program": "dft", "known_error": "On compounds other than oxides and halides in our tests, it missed measured formation enthalpies by 0.06 eV per atom and volumes by 1.6% on average. Its competing phases and elements may have used any of our builds. Put on one zero, their energies agreed within 0.13 meV per atom in nine of ten, but about one magnetic run in fifty ended in another state."}, "notes": ["A learned potential took the relaxation's first steps, and DFT finished it. No distortion of lower symmetry was looked for, except any that an order of spins or orbitals brings, so the crystal may be unstable against one.", "The hull is built from a list of measured and predicted phases of these elements, in the same method. Most of those were relaxed by a learned potential and then loosely by DFT, which in a few left the potential's cell as it was.", "In our tests the cohesive energies of 22 transition metals missed by 0.4 eV per atom on average, and a compound carries its elements' errors in proportion.", "The states at the Fermi level are averaged over about 0.1 eV.", "A label such as Sc1 counts that element's sites, in the structure's order.", "Our list of phases has no other structure of this formula, so none was compared."], "values": {"formation_energy_eV_per_atom": -1.638, "energy_above_hull_meV_per_atom": 13, "cohesive_energy_eV_per_atom": 5.33, "band_gap_eV": 0.0, "states_at_fermi_level_per_eV_per_atom": 0.2, "unenhanced_sommerfeld_coefficient_mJ_per_K2_per_mol_of_atoms": 0.47, "density_g_per_cm3": 3.98, "volume_Å3_per_atom": 19.21, "magnetic_order": "none", "dimensions_of_bonding": 3, "is_polar": false, "nearest_neighbours_Å": {"Sc–P": 2.65, "Sc–Ge": 2.66, "Sc–S": 2.68}, "neighbours": {"Sc1": "3 S at 2.68 Å and 3 Ge at 2.68 Å", "Sc2": "1 P at 2.65 Å, 2 Ge at 2.66 Å and 3 S (2 at 2.69 and 1 at 2.71 Å) [ScPS₃, with angles of 89, 91 and 179°]", "Ge": "6 Sc (4 at 2.66 and 2 at 2.68 Å) [octahedron]", "P": "6 Sc at 2.65 Å [PSc₆ octahedron]", "S1": "6 Sc at 2.71 Å [SSc₆ octahedron]", "S2": "6 Sc (2 at 2.68 and 4 at 2.69 Å) [SSc₆ octahedron]"}, "shortest_distances_of_other_pairs_Å": {"Sc–Sc": 3.74, "Ge–Ge": 3.78}, "lowest_mixture_of_other_formulas": [{"formula": "Sc3GeS2", "space_group": "Immm", "share_of_atoms": 0.656, "formation_energy_eV_per_atom": -1.76, "structure_is_from": "Alexandria"}, {"formula": "Sc3P2S", "space_group": "Immm", "share_of_atoms": 0.188, "formation_energy_eV_per_atom": -1.899, "structure_is_from": "OQMD"}, {"formula": "ScGe", "space_group": "Cmcm", "share_of_atoms": 0.156, "formation_energy_eV_per_atom": -0.895, "structure_is_from": "the Materials Project"}], "energy_above_that_mixture_meV_per_atom": 13}, "structure": {"cell": {"a": 7.556, "c": 18.647}, "sites": [["Sc", "6c", 0, 0, 0.2501], ["Sc", "18h", 0.1659, 0.8341, 0.5816], ["Ge", "9d", 0.5, 0, 0.5], ["P", "3b", 0, 0, 0.5], ["S", "3a", 0, 0, 0], ["S", "9e", 0.5, 0, 0]], "relaxed_in": "r²SCAN", "before_relaxation": {"source": "a calculated one from the Alexandria database", "space_group": "R-3m", "cell": {"a": 7.545, "c": 18.717}, "sites": [["Sc", "6c", 0, 0, 0.2513], ["Sc", "18h", 0.1651, 0.8349, 0.5824], ["Ge", "9d", 0.5, 0, 0.5], ["P", "3b", 0, 0, 0.5], ["S", "3a", 0, 0, 0], ["S", "9e", 0.5, 0, 0]]}}, "notes_on_the_results": {"notes": ["Through its 3 S, Sc1 shares edges with 3 Sc, and corners with 9 Sc (Sc–S–Sc 89 to 180°). Through its 1 P and 3 S, Sc2 shares edges with 5 Sc, and corners with 10 Sc (Sc–P/S–Sc 89 to 180°). That count leaves out Ge.", "The formation energy is relative to hcp Sc (ferromagnetic in r²SCAN, unlike the real metal; the moments lower that metal by about 40 meV per Sc atom), diamond Ge, black P (measured enthalpies usually start from red P or else from white P, which lies higher) and orthorhombic S₈.", "No lower state came from starting with parallel spins."]}, "run_times": {"relaxation_and_ground_state": ["The learned potential PET-MAD, first guess at the structure, which DFT may not use (16 atoms): 14 s on 4 vCPUs (AMD EPYC).", "r²SCAN single point, 4 runs (16 atoms): from 11 s (3×3×3 k-mesh, spin-polarised) to 22 s (5×5×5 k-mesh, spin-polarised, light settings) on 4 vCPUs (AMD EPYC), summing to 67 s.", "r²SCAN single point (16 atoms, 9×9×9 k-mesh): 16 s on 16 vCPUs (AMD EPYC).", "r²SCAN relaxation (16 atoms, 5×5×5 k-mesh, 6 steps): 12 s on 16 vCPUs (AMD EPYC).", "r²SCAN single point with band energies (16 atoms, 196 k-points, bands at 101 k-points): 12 s on 16 vCPUs (AMD EPYC).", "Together these used 16 vCPU-minutes."]}}